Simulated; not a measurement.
{"formula": "YSc2N", "space_group": "R-3m", "property": "magnetic ground state among collinear orders", "method": {"name": "r²SCAN", "program": "dft", "known_error": "On metals with no moment on V to Ni or in an f shell in our tests, it told rightly whether a magnet has a net moment or is an antiferromagnet in 4 of 7, gave moments to 7 of 18 that have no magnetic order, and made weak magnets' moments several times too large. Its competing phases and elements may have used one too. Put on one zero, their energies agreed within 0.13 meV per atom in nine of ten, but about one magnetic run in fifty ended in another state."}, "notes": ["The moments are spins alone, and a site's is that within a sphere whose radius is about 0.4 of its atom's shortest bond.", "r²SCAN can give a metal moments that are too large, or that the real one lacks, and can choose the wrong order."], "caution": "Some of these results are doubtful; see the notes after them.", "structure": {"cell": {"a": 3.287, "c": 25.457}, "sites": [["Y", "3a", 0, 0, 0], ["Sc", "6c", 0, 0, 0.2142], ["N", "3b", 0, 0, 0.5]], "relaxed_in": "r²SCAN", "starting_structure": "a calculated one from the Alexandria database"}, "values": {"magnetic_order": "antiferromagnetic", "kind_of_order_is_decided_in_this_method": true, "net_moment_μB_per_formula_unit": 0.0, "site_moments_μB": {"Y": [0.28, -0.28], "Sc": [0.14, -0.14]}, "list_of_orders": [{"order": "the ground state's order", "energy_meV_per_magnetic_atom": -18.8}, {"order": "parallel spins on Y with Sc opposed", "energy_meV_per_magnetic_atom": -5.8}, {"order": "parallel spins", "energy_meV_per_magnetic_atom": 0}]}, "ground_state": {"method": "r²SCAN", "program": "dft", "energy_above_hull_meV_per_atom": 127}, "notes_on_the_results": {"notes": ["By their coarse meshes of k-points, the list's energies can be several meV off.", "Spins are parallel out to 6.57 Å, and opposed in 1/3 of the Y–Y pairs at 8.70 Å and in all at 9.30 Å. The spins form alternating (001) layers, 8.5 Å apart.", "This is the lowest state found from 11 collinear starts. The list's distances and energies, per Y, are from rougher runs with fewer k-points, on the structure relaxed from parallel spins. With the two compared states relaxed and with the full k-points, this state lies 13.1 meV per Y below the state whose large Y spins are parallel. The list leaves out further states, from +44 up."]}}